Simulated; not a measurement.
{"formula": "Sc4W2Si3C3", "space_group": "C2/c", "property": "band gap", "method": {"name": "HSE06, without phonons or spin–orbit coupling", "program": "dft", "known_error": "In our tests HSE06 closed several narrow gaps, of up to 0.3 eV, and an optical one of 0.75 eV. A zero can also be false where the real crystal has a lower symmetry."}, "structure": {"cell": {"a": 9.616, "b": 5.591, "c": 13.405, "beta": 103.9}, "sites": [["Sc", "8f", 0.1158, 0.0754, 0.1], ["Sc", "8f", 0.2127, 0.0897, 0.3996], ["W", "8f", 0.0625, 0.4115, 0.9196], ["Si", "4e", 0, 0.8413, 0.25], ["Si", "8f", 0.1307, 0.4572, 0.2488], ["C", "4c", 0.25, 0.25, 0], ["C", "8f", 0.0794, 0.2613, 0.4997]], "relaxed_in": "r²SCAN", "starting_structure": "a calculated one from the Open Quantum Materials Database"}, "values": {"band_gap_eV": 0.0, "band_gap_with_spin_orbit_eV": null}, "ground_state": {"method": "r²SCAN", "program": "dft", "energy_above_hull_meV_per_atom": 0, "band_gap_eV": 0.0, "band_gap_with_spin_orbit_eV": 0.0, "magnetic_order": "none"}, "notes_on_the_results": {"notes": ["HSE06 with spin–orbit coupling wasn't run, since so plain a metal would have no gap with it either."]}, "run_times": {"this_property": ["HSE06 single point with band energies (24 atoms, 42 k-points, bands at 13 k-points): 58 s on 16 vCPUs (AMD EPYC)."]}}